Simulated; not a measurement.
{"material": "amorphous Dy₀.₇Ge₀.₃O₁.₆₅ on 4H-SiC", "family": "amorphous insulators on GaN and silicon carbide", "design": {"channel": "4H-SiC", "host": "Dy", "guest": "Ge", "share": 0.3, "nitrogen": 0}, "what": "one periodic stack of amorphous Dy₀.₇Ge₀.₃O₁.₆₅ and 4H-SiC(0001), with two interfaces", "formula": "Dy26C120Ge11H24O73Si120", "method": "Quenched from the melt with the learned potential PET-MAD, and partly relaxed in r²SCAN (our DFT code) with the channel's inner planes held. The barriers use this stack's line-up, HSE06 edges for the channel, and dielectric-dependent PBE0 edges for the vibrating glass. The channel is two mirrored halves, whose backs are capped with hydrogen and face each other across a gap.", "check_against_measurements": {"summary": "Barriers for holes were compared with 18 photoemission values from three groups, mostly of simple oxides on GaN. A change of insulator within one group's values was 0.63 eV off, against 1.03 eV for predicting no change, but among the metal oxides alone it was hardly better than predicting no change. Barriers for electrons failed the same check (1.6 eV off, no better than no change), and oxynitrides, the interface's own dipole and the other properties are unchecked.", "properties": {"barrier for holes": {"bar": "missed, with an error in a change of 0.63 eV, where 0.5 was allowed and predicting no change gives 1.03", "least_change_taken_as_resolved": "0.65 eV"}}, "failed": {"barrier for electrons": "an error in a change of 1.63 eV, against a bar of 0.50 and 1.60 for predicting no change"}}, "known_limit": "Against 12 measured cases on GaN and SiC, ten of this method's conduction edges were within about 0.8 eV, as often high as low. MgO's was about 3 eV too low, and that of an oxide of Al and Ti 1.5 eV too high. So a change in the barrier for electrons between insulators was no better than predicting none. Where our DFT code holds a lanthanide's 4f shell in the core, it uses pslibrary's PAW files with an added f projector. That projector was set by agreement with VASP, so a repeat in VASP isn't wholly independent.", "caveats": ["The learned potential treated Dy as Y. DFT has Dy with its 4f shell in the core, so the edges leave out any 4f levels.", "By our own rule, a cell is partly crystallised if its cations' strongest Bragg peak is over half a perfect crystal's. Glassy ones have 0.15 to 0.4 of it, and some lie between.", "The hybrid's gaps of these glasses can miss those of real films by about 2 eV either way. Silica's is 9.9 eV against a measured 8.9 (Afanas'ev and Stesmans, 2000), and MgO's barriers on GaN are 2.3 eV for holes and 0.1 for electrons, against a measured 1.2 and 2.8 (Supardan and colleagues, 2019)."], "quench_ps": 13.8, "partly_crystallised": false, "strongest_bragg_peak_of_the_cations": 0.218, "barriers_ev": {"electrons": 0.2, "holes": 2.382}, "r2scan_gap_at_one_k_point_ev": 2.686, "largest_force_left_ev_angstrom": 0.739, "structure_from_learned_potential": {"lattice_angstrom": [[9.228, 5.328, 0.0], [-9.228, 5.328, 0.0], [0.0, 0.0, 45.018]], "sites_fractional": [["Si", 0.0025, 0.5095, 0.6075], ["Si", 0.1706, 0.8413, 0.6097], ["Si", 0.0022, 0.0042, 0.6068], ["Si", 0.1572, 0.3344, 0.6092], ["Si", 0.3365, 0.6697, 0.6102], ["Si", 0.3319, 0.1724, 0.6089], ["Si", 0.4993, 0.499, 0.611], ["Si", 0.6659, 0.8349, 0.6072], ["Si", 0.4977, 0.0039, 0.6103], ["Si", 0.6715, 0.3343, 0.61], ["Si", 0.8332, 0.6703, 0.6087], ["Si", 0.8265, 0.1618, 0.6085], ["C", 0.1714, 0.6737, 0.5949], ["C", 0.3337, 0.0056, 0.5951], ["C", 0.1657, 0.1716, 0.5944], ["C", 0.3321, 0.4997, 0.5963], ["C", 0.5006, 0.8374, 0.5955], ["C", 0.5032, 0.3359, 0.5959], ["C", 0.6649, 0.6665, 0.5954], ["C", 0.8332, 0.0002, 0.5938], ["C", 0.6642, 0.1666, 0.5948], ["C", 0.8331, 0.5048, 0.595], ["C", 0.0006, 0.8348, 0.595], ["C", 0.9931, 0.335, 0.5949], ["Si", 0.168, 0.6682, 0.553], ["Si", 0.3336, 0.001, 0.5531], ["Si", 0.1667, 0.1678, 0.5527], ["Si", 0.3332, 0.4998, 0.5537], ["Si", 0.4998, 0.8341, 0.5531], ["Si", 0.5007, 0.3337, 0.5535], ["Si", 0.6659, 0.666, 0.553], ["Si", 0.8332, 0.0002, 0.5523], ["Si", 0.6658, 0.1666, 0.553], ["Si", 0.8329, 0.5008, 0.5528], ["Si", 0.0002, 0.833, 0.5528], ["Si", 0.9987, 0.3335, 0.5529], ["C", 0.1667, 0.5, 0.5389], ["C", 0.3333, 0.8333, 0.5389], ["C", 0.1667, 1.0, 0.5389], ["C", 0.3333, 0.3333, 0.5389], ["C", 0.5, 0.6667, 0.5389], ["C", 0.5, 0.1667, 0.5389], ["C", 0.6667, 0.5, 0.5389], ["C", 0.8333, 0.8333, 0.5389], ["C", 0.6667, 1.0, 0.5389], ["C", 0.8333, 0.3333, 0.5389], ["C", 0.0, 0.6667, 0.5389], ["C", 0.0, 0.1667, 0.5389], ["Si", 0.1667, 0.5, 0.4969], ["Si", 0.3333, 0.8333, 0.4969], ["Si", 0.1667, 1.0, 0.4969], ["Si", 0.3333, 0.3333, 0.4969], ["Si", 0.5, 0.6667, 0.4969], ["Si", 0.5, 0.1667, 0.4969], ["Si", 0.6667, 0.5, 0.4969], ["Si", 0.8333, 0.8333, 0.4969], ["Si", 0.6667, 1.0, 0.4969], ["Si", 0.8333, 0.3333, 0.4969], ["Si", 0.0, 0.6667, 0.4969], ["Si", 0.0, 0.1667, 0.4969], ["C", 0.1667, 0.6667, 0.4829], ["C", 0.3333, 0.0, 0.4829], ["C", 0.1667, 0.1667, 0.4829], ["C", 0.3333, 0.5, 0.4829], ["C", 0.5, 0.8333, 0.4829], ["C", 0.5, 0.3333, 0.4829], ["C", 0.6667, 0.6667, 0.4829], ["C", 0.8333, 0.0, 0.4829], ["C", 0.6667, 0.1667, 0.4829], ["C", 0.8333, 0.5, 0.4829], ["C", 0.0, 0.8333, 0.4829], ["C", 0.0, 0.3333, 0.4829], ["Si", 0.1667, 0.6667, 0.4409], ["Si", 0.3333, 0.0, 0.4409], ["Si", 0.1667, 0.1667, 0.4409], ["Si", 0.3333, 0.5, 0.4409], ["Si", 0.5, 0.8333, 0.4409], ["Si", 0.5, 0.3333, 0.4409], ["Si", 0.6667, 0.6667, 0.4409], ["Si", 0.8333, 0.0, 0.4409], ["Si", 0.6667, 0.1667, 0.4409], ["Si", 0.8333, 0.5, 0.4409], ["Si", 0.0, 0.8333, 0.4409], ["Si", 0.0, 0.3333, 0.4409], ["C", 1.0, 0.5, 0.4271], ["C", 0.1667, 0.8333, 0.4271], ["C", 0.0, 0.0, 0.4271], ["C", 0.1667, 0.3333, 0.4271], ["C", 0.3333, 0.6667, 0.4271], ["C", 0.3333, 0.1667, 0.4271], ["C", 0.5, 0.5, 0.4271], ["C", 0.6667, 0.8333, 0.4271], ["C", 0.5, 1.0, 0.4271], ["C", 0.6667, 0.3333, 0.4271], ["C", 0.8333, 0.6667, 0.4271], ["C", 0.8333, 0.1667, 0.4271], ["Si", 1.0, 0.5, 0.385], ["Si", 0.1667, 0.8333, 0.385], ["Si", 0.0, 0.0, 0.385], ["Si", 0.1667, 0.3333, 0.385], ["Si", 0.3333, 0.6667, 0.385], ["Si", 0.3333, 0.1667, 0.385], ["Si", 0.5, 0.5, 0.385], ["Si", 0.6667, 0.8333, 0.385], ["Si", 0.5, 1.0, 0.385], ["Si", 0.6667, 0.3333, 0.385], ["Si", 0.8333, 0.6667, 0.385], ["Si", 0.8333, 0.1667, 0.385], ["C", 0.1667, 0.6667, 0.371], ["C", 0.3333, 0.0, 0.371], ["C", 0.1667, 0.1667, 0.371], ["C", 0.3333, 0.5, 0.371], ["C", 0.5, 0.8333, 0.371], ["C", 0.5, 0.3333, 0.371], ["C", 0.6667, 0.6667, 0.371], ["C", 0.8333, 0.0, 0.371], ["C", 0.6667, 0.1667, 0.371], ["C", 0.8333, 0.5, 0.371], ["C", 0.0, 0.8333, 0.371], ["C", 0.0, 0.3333, 0.371], ["H", 0.1667, 0.6667, 0.3472], ["H", 0.3333, 0.0, 0.3472], ["H", 0.1667, 0.1667, 0.3472], ["H", 0.3333, 0.5, 0.3472], ["H", 0.5, 0.8333, 0.3472], ["H", 0.5, 0.3333, 0.3472], ["H", 0.6667, 0.6667, 0.3472], ["H", 0.8333, 0.0, 0.3472], ["H", 0.6667, 0.1667, 0.3472], ["H", 0.8333, 0.5, 0.3472], ["H", 0.0, 0.8333, 0.3472], ["H", 0.0, 0.3333, 0.3472], ["Si", 0.9923, 0.4917, 0.0006], ["Si", 0.1708, 0.8355, 0.9998], ["Si", 0.0029, 0.9999, 0.0008], ["Si", 0.1686, 0.3346, 0.0012], ["Si", 0.3335, 0.6662, 0.9997], ["Si", 0.3378, 0.1717, 0.9987], ["Si", 0.5018, 0.5075, 0.9998], ["Si", 0.6726, 0.8365, 0.9993], ["Si", 0.5029, 0.0019, 0.9978], ["Si", 0.6668, 0.3405, 0.001], ["Si", 0.8371, 0.6701, 0.9994], ["Si", 0.84, 0.1631, 0.001], ["C", 0.1647, 0.6639, 0.0131], ["C", 0.338, 0.0035, 0.0131], ["C", 0.1694, 0.1675, 0.0136], ["C", 0.334, 0.502, 0.0144], ["C", 0.5028, 0.835, 0.0124], ["C", 0.5, 0.338, 0.0141], ["C", 0.6709, 0.6708, 0.0136], ["C", 0.8359, 0.9984, 0.0149], ["C", 0.671, 0.1695, 0.0122], ["C", 0.8333, 0.5032, 0.0146], ["C", 0.0036, 0.8342, 0.0138], ["C", 0.0007, 0.331, 0.0148], ["Si", 0.1662, 0.6661, 0.0555], ["Si", 0.3344, 0.0008, 0.0553], ["Si", 0.1675, 0.1667, 0.0558], ["Si", 0.3335, 0.5005, 0.056], ["Si", 0.5004, 0.8337, 0.0553], ["Si", 0.4996, 0.3341, 0.0558], ["Si", 0.6675, 0.6675, 0.0557], ["Si", 0.8335, 0.9994, 0.0564], ["Si", 0.6671, 0.1669, 0.0553], ["Si", 0.8333, 0.501, 0.0562], ["Si", 0.0005, 0.8332, 0.0558], ["Si", 0.0, 0.3329, 0.0564], ["C", 0.1667, 0.5, 0.0698], ["C", 0.3333, 0.8333, 0.0698], ["C", 0.1667, 1.0, 0.0698], ["C", 0.3333, 0.3333, 0.0698], ["C", 0.5, 0.6667, 0.0698], ["C", 0.5, 0.1667, 0.0698], ["C", 0.6667, 0.5, 0.0698], ["C", 0.8333, 0.8333, 0.0698], ["C", 0.6667, 1.0, 0.0698], ["C", 0.8333, 0.3333, 0.0698], ["C", 0.0, 0.6667, 0.0698], ["C", 0.0, 0.1667, 0.0698], ["Si", 0.1667, 0.5, 0.1119], ["Si", 0.3333, 0.8333, 0.1119], ["Si", 0.1667, 1.0, 0.1119], ["Si", 0.3333, 0.3333, 0.1119], ["Si", 0.5, 0.6667, 0.1119], ["Si", 0.5, 0.1667, 0.1119], ["Si", 0.6667, 0.5, 0.1119], ["Si", 0.8333, 0.8333, 0.1119], ["Si", 0.6667, 1.0, 0.1119], ["Si", 0.8333, 0.3333, 0.1119], ["Si", 0.0, 0.6667, 0.1119], ["Si", 0.0, 0.1667, 0.1119], ["C", 0.1667, 0.6667, 0.1259], ["C", 0.3333, 0.0, 0.1259], ["C", 0.1667, 0.1667, 0.1259], ["C", 0.3333, 0.5, 0.1259], ["C", 0.5, 0.8333, 0.1259], ["C", 0.5, 0.3333, 0.1259], ["C", 0.6667, 0.6667, 0.1259], ["C", 0.8333, 0.0, 0.1259], ["C", 0.6667, 0.1667, 0.1259], ["C", 0.8333, 0.5, 0.1259], ["C", 0.0, 0.8333, 0.1259], ["C", 0.0, 0.3333, 0.1259], ["Si", 0.1667, 0.6667, 0.1678], ["Si", 0.3333, 0.0, 0.1678], ["Si", 0.1667, 0.1667, 0.1678], ["Si", 0.3333, 0.5, 0.1678], ["Si", 0.5, 0.8333, 0.1678], ["Si", 0.5, 0.3333, 0.1678], ["Si", 0.6667, 0.6667, 0.1678], ["Si", 0.8333, 0.0, 0.1678], ["Si", 0.6667, 0.1667, 0.1678], ["Si", 0.8333, 0.5, 0.1678], ["Si", 0.0, 0.8333, 0.1678], ["Si", 0.0, 0.3333, 0.1678], ["C", 1.0, 0.5, 0.1817], ["C", 0.1667, 0.8333, 0.1817], ["C", 0.0, 0.0, 0.1817], ["C", 0.1667, 0.3333, 0.1817], ["C", 0.3333, 0.6667, 0.1817], ["C", 0.3333, 0.1667, 0.1817], ["C", 0.5, 0.5, 0.1817], ["C", 0.6667, 0.8333, 0.1817], ["C", 0.5, 1.0, 0.1817], ["C", 0.6667, 0.3333, 0.1817], ["C", 0.8333, 0.6667, 0.1817], ["C", 0.8333, 0.1667, 0.1817], ["Si", 1.0, 0.5, 0.2237], ["Si", 0.1667, 0.8333, 0.2237], ["Si", 0.0, 0.0, 0.2237], ["Si", 0.1667, 0.3333, 0.2237], ["Si", 0.3333, 0.6667, 0.2237], ["Si", 0.3333, 0.1667, 0.2237], ["Si", 0.5, 0.5, 0.2237], ["Si", 0.6667, 0.8333, 0.2237], ["Si", 0.5, 1.0, 0.2237], ["Si", 0.6667, 0.3333, 0.2237], ["Si", 0.8333, 0.6667, 0.2237], ["Si", 0.8333, 0.1667, 0.2237], ["C", 0.1667, 0.6667, 0.2377], ["C", 0.3333, 0.0, 0.2377], ["C", 0.1667, 0.1667, 0.2377], ["C", 0.3333, 0.5, 0.2377], ["C", 0.5, 0.8333, 0.2377], ["C", 0.5, 0.3333, 0.2377], ["C", 0.6667, 0.6667, 0.2377], ["C", 0.8333, 0.0, 0.2377], ["C", 0.6667, 0.1667, 0.2377], ["C", 0.8333, 0.5, 0.2377], ["C", 0.0, 0.8333, 0.2377], ["C", 0.0, 0.3333, 0.2377], ["H", 0.1667, 0.6667, 0.2615], ["H", 0.3333, 0.0, 0.2615], ["H", 0.1667, 0.1667, 0.2615], ["H", 0.3333, 0.5, 0.2615], ["H", 0.5, 0.8333, 0.2615], ["H", 0.5, 0.3333, 0.2615], ["H", 0.6667, 0.6667, 0.2615], ["H", 0.8333, 0.0, 0.2615], ["H", 0.6667, 0.1667, 0.2615], ["H", 0.8333, 0.5, 0.2615], ["H", 0.0, 0.8333, 0.2615], ["H", 0.0, 0.3333, 0.2615], ["O", 0.8234, 0.1636, 0.7075], ["Ge", 0.6653, 0.7383, 0.7356], ["Ge", 0.8626, 0.7122, 0.9248], ["Dy", 0.5287, 0.3924, 0.9326], ["Dy", 0.6794, 0.0235, 0.8118], ["Dy", 0.0756, 0.0638, 0.869], ["O", 0.9941, 0.9934, 0.9645], ["Dy", 0.8349, 0.3264, 0.7432], ["O", 0.1787, 0.8368, 0.9637], ["O", 0.8338, 0.8602, 0.7532], ["O", 0.0905, 0.4038, 0.8141], ["Dy", 0.2988, 0.3453, 0.6745], ["Ge", 0.861, 0.997, 0.9409], ["O", 0.1954, 0.3213, 0.8617], ["O", 0.8602, 0.8697, 0.9125], ["O", 0.8102, 0.1408, 0.6446], ["O", 0.4562, 0.141, 0.8231], ["O", 0.3125, 0.3445, 0.9141], ["O", 0.8294, 0.6858, 0.6473], ["O", 0.1671, 0.3398, 0.9652], ["Dy", 0.9629, 0.7039, 0.7376], ["O", 0.5043, 0.5268, 0.9641], ["O", 0.7119, 0.5802, 0.9055], ["O", 0.3437, 0.4545, 0.72], ["O", 0.5088, 0.4037, 0.8686], ["O", 0.2609, 0.6289, 0.7551], ["O", 0.3436, 0.6762, 0.6461], ["O", 0.5951, 0.0308, 0.858], ["O", 0.9167, 0.5281, 0.7665], ["O", 0.3213, 0.1804, 0.6449], ["Dy", 0.4004, 0.8727, 0.7424], ["O", 0.493, 0.019, 0.7064], ["O", 0.6994, 0.3414, 0.6459], ["Dy", 0.4911, 0.7695, 0.9278], ["O", 0.8399, 0.6709, 0.9629], ["O", 0.0092, 0.5291, 0.6436], ["Dy", 0.5976, 0.2515, 0.8631], ["O", 0.2254, 0.7598, 0.8228], ["O", 0.2351, 0.0179, 0.8864], ["O", 0.3319, 0.6669, 0.9631], ["O", 0.6895, 0.8518, 0.9621], ["O", 0.1183, 0.4477, 0.91], ["O", 0.0471, 0.8261, 0.7791], ["Dy", 0.6445, 0.9826, 0.6808], ["O", 0.7023, 0.9897, 0.9149], ["Ge", 0.1987, 0.4741, 0.7325], ["Ge", 0.1428, 0.3166, 0.9277], ["O", 0.9985, 0.9977, 0.6435], ["O", 0.9109, 0.1081, 0.7862], ["Ge", 0.0916, 0.2484, 0.7989], ["O", 0.5563, 0.6363, 0.7674], ["O", 0.4838, 0.8699, 0.7884], ["O", 0.4686, 0.553, 0.8236], ["O", 0.5023, 0.4909, 0.6476], ["O", 0.7212, 0.6278, 0.718], ["O", 0.0173, 0.571, 0.8602], ["Dy", 0.934, 0.5615, 0.815], ["O", 0.3215, 0.8061, 0.9098], ["O", 0.0227, 0.8544, 0.8429], ["Dy", 0.9176, 0.3366, 0.6713], ["O", 0.5119, 0.0081, 0.9608], ["Ge", 0.3627, 0.4293, 0.8775], ["Dy", 0.3249, 0.011, 0.9302], ["O", 0.3474, 0.1815, 0.9625], ["Dy", 0.1667, 0.7894, 0.8709], ["Dy", 0.9557, 0.084, 0.7293], ["Ge", 0.7471, 0.0795, 0.88], ["Dy", 0.6602, 0.662, 0.8593], ["Dy", 0.1824, 0.6826, 0.6726], ["O", 0.7835, 0.3443, 0.8333], ["O", 0.6678, 0.18, 0.7759], ["Dy", 0.8994, 0.8879, 0.8027], ["O", 0.9676, 0.4648, 0.9651], ["O", 0.1291, 0.4839, 0.6975], ["Dy", 0.6656, 0.4663, 0.6804], ["O", 0.3692, 0.0804, 0.7659], ["O", 0.0207, 0.7236, 0.9119], ["O", 0.7478, 0.615, 0.8144], ["O", 0.549, 0.374, 0.7782], ["O", 0.6796, 0.838, 0.6445], ["O", 0.6633, 0.3516, 0.9647], ["O", 0.5672, 0.8161, 0.7214], ["Dy", 0.2248, 0.955, 0.8076], ["O", 0.1102, 0.1045, 0.8182], ["O", 0.4928, 0.0067, 0.6467], ["Ge", 0.5243, 0.1993, 0.7876], ["Dy", 0.7111, 0.211, 0.9391], ["O", 0.1804, 0.8558, 0.6461], ["Dy", 0.3296, 0.644, 0.8019], ["Ge", 0.8447, 0.8546, 0.6593], ["O", 0.0059, 0.1444, 0.9157], ["Dy", 0.1306, 0.6322, 0.9381], ["O", 0.5324, 0.2004, 0.9122], ["O", 0.8334, 0.9073, 0.6946], ["O", 0.0414, 0.3238, 0.7469], ["Ge", 0.5771, 0.5375, 0.7959], ["O", 0.1312, 0.3275, 0.6452], ["O", 0.2491, 0.3212, 0.7776], ["Dy", 0.3516, 0.2701, 0.7413], ["O", 0.1863, 0.8101, 0.7133], ["O", 0.7159, 0.8506, 0.8311], ["O", 0.798, 0.2578, 0.8926], ["O", 0.167, 0.1468, 0.7112], ["Dy", 0.0032, 0.3702, 0.8629], ["O", 0.8917, 0.1149, 0.8569], ["O", 0.4592, 0.6187, 0.8865], ["Dy", 0.3417, 0.0458, 0.6792], ["O", 0.4633, 0.2879, 0.6983], ["O", 0.8432, 0.4538, 0.7043], ["O", 0.8486, 0.1443, 0.964]]}, "structure_after_r2scan": {"lattice_angstrom": [[9.228, 5.328, 0.0], [-9.228, 5.328, 0.0], [0.0, 0.0, 45.018]], "sites_fractional": [["Si", 0.0014, 0.5059, 0.6082], ["Si", 0.1703, 0.8389, 0.6099], ["Si", 0.0014, 0.0019, 0.607], ["Si", 0.1588, 0.3325, 0.6094], ["Si", 0.336, 0.6683, 0.6106], ["Si", 0.3324, 0.1725, 0.6085], ["Si", 0.5009, 0.4981, 0.6111], ["Si", 0.6658, 0.8336, 0.6073], ["Si", 0.4992, 0.0029, 0.6098], ["Si", 0.6703, 0.3317, 0.6094], ["Si", 0.8333, 0.6683, 0.6084], ["Si", 0.8267, 0.1606, 0.6086], ["C", 0.1701, 0.6709, 0.5954], ["C", 0.3337, 0.0043, 0.5954], ["C", 0.165, 0.1695, 0.5945], ["C", 0.3328, 0.4989, 0.5967], ["C", 0.5001, 0.8353, 0.5956], ["C", 0.5032, 0.3351, 0.5955], ["C", 0.6653, 0.6657, 0.5954], ["C", 0.8331, 0.999, 0.5939], ["C", 0.6648, 0.1651, 0.5944], ["C", 0.8336, 0.503, 0.5952], ["C", 0.001, 0.8335, 0.5951], ["C", 0.9944, 0.3335, 0.5953], ["Si", 0.1676, 0.6677, 0.5533], ["Si", 0.3336, 0.0008, 0.5532], ["Si", 0.1664, 0.1674, 0.5527], ["Si", 0.3333, 0.4996, 0.5538], ["Si", 0.4998, 0.8338, 0.5532], ["Si", 0.5007, 0.3336, 0.5534], ["Si", 0.6659, 0.6657, 0.553], ["Si", 0.8332, 0.0, 0.5524], ["Si", 0.6659, 0.1662, 0.5529], ["Si", 0.8332, 0.5007, 0.5529], ["Si", 0.0003, 0.8328, 0.5529], ["Si", 0.9988, 0.3332, 0.5531], ["C", 0.1667, 0.5, 0.5389], ["C", 0.3333, 0.8333, 0.5389], ["C", 0.1667, 1.0, 0.5389], ["C", 0.3333, 0.3333, 0.5389], ["C", 0.5, 0.6667, 0.5389], ["C", 0.5, 0.1667, 0.5389], ["C", 0.6667, 0.5, 0.5389], ["C", 0.8333, 0.8333, 0.5389], ["C", 0.6667, 1.0, 0.5389], ["C", 0.8333, 0.3333, 0.5389], ["C", 0.0, 0.6667, 0.5389], ["C", 0.0, 0.1667, 0.5389], ["Si", 0.1667, 0.5, 0.4969], ["Si", 0.3333, 0.8333, 0.4969], ["Si", 0.1667, 1.0, 0.4969], ["Si", 0.3333, 0.3333, 0.4969], ["Si", 0.5, 0.6667, 0.4969], ["Si", 0.5, 0.1667, 0.4969], ["Si", 0.6667, 0.5, 0.4969], ["Si", 0.8333, 0.8333, 0.4969], ["Si", 0.6667, 1.0, 0.4969], ["Si", 0.8333, 0.3333, 0.4969], ["Si", 0.0, 0.6667, 0.4969], ["Si", 0.0, 0.1667, 0.4969], ["C", 0.1667, 0.6667, 0.4829], ["C", 0.3333, 0.0, 0.4829], ["C", 0.1667, 0.1667, 0.4829], ["C", 0.3333, 0.5, 0.4829], ["C", 0.5, 0.8333, 0.4829], ["C", 0.5, 0.3333, 0.4829], ["C", 0.6667, 0.6667, 0.4829], ["C", 0.8333, 0.0, 0.4829], ["C", 0.6667, 0.1667, 0.4829], ["C", 0.8333, 0.5, 0.4829], ["C", 0.0, 0.8333, 0.4829], ["C", 0.0, 0.3333, 0.4829], ["Si", 0.1667, 0.6667, 0.4409], ["Si", 0.3333, 0.0, 0.4409], ["Si", 0.1667, 0.1667, 0.4409], ["Si", 0.3333, 0.5, 0.4409], ["Si", 0.5, 0.8333, 0.4409], ["Si", 0.5, 0.3333, 0.4409], ["Si", 0.6667, 0.6667, 0.4409], ["Si", 0.8333, 0.0, 0.4409], ["Si", 0.6667, 0.1667, 0.4409], ["Si", 0.8333, 0.5, 0.4409], ["Si", 0.0, 0.8333, 0.4409], ["Si", 0.0, 0.3333, 0.4409], ["C", 1.0, 0.5, 0.4271], ["C", 0.1667, 0.8333, 0.4271], ["C", 0.0, 0.0, 0.4271], ["C", 0.1667, 0.3333, 0.4271], ["C", 0.3333, 0.6667, 0.4271], ["C", 0.3333, 0.1667, 0.4271], ["C", 0.5, 0.5, 0.4271], ["C", 0.6667, 0.8333, 0.4271], ["C", 0.5, 1.0, 0.4271], ["C", 0.6667, 0.3333, 0.4271], ["C", 0.8333, 0.6667, 0.4271], ["C", 0.8333, 0.1667, 0.4271], ["Si", 1.0, 0.5, 0.385], ["Si", 0.1667, 0.8333, 0.385], ["Si", 0.0, 0.0, 0.385], ["Si", 0.1667, 0.3333, 0.385], ["Si", 0.3333, 0.6667, 0.385], ["Si", 0.3333, 0.1667, 0.385], ["Si", 0.5, 0.5, 0.385], ["Si", 0.6667, 0.8333, 0.385], ["Si", 0.5, 1.0, 0.385], ["Si", 0.6667, 0.3333, 0.385], ["Si", 0.8333, 0.6667, 0.385], ["Si", 0.8333, 0.1667, 0.385], ["C", 0.1667, 0.6667, 0.371], ["C", 0.3333, 0.0, 0.371], ["C", 0.1667, 0.1667, 0.371], ["C", 0.3333, 0.5, 0.371], ["C", 0.5, 0.8333, 0.371], ["C", 0.5, 0.3333, 0.371], ["C", 0.6667, 0.6667, 0.371], ["C", 0.8333, 0.0, 0.371], ["C", 0.6667, 0.1667, 0.371], ["C", 0.8333, 0.5, 0.371], ["C", 0.0, 0.8333, 0.371], ["C", 0.0, 0.3333, 0.371], ["H", 0.1667, 0.6667, 0.3472], ["H", 0.3333, 0.0, 0.3472], ["H", 0.1667, 0.1667, 0.3472], ["H", 0.3333, 0.5, 0.3472], ["H", 0.5, 0.8333, 0.3472], ["H", 0.5, 0.3333, 0.3472], ["H", 0.6667, 0.6667, 0.3472], ["H", 0.8333, 0.0, 0.3472], ["H", 0.6667, 0.1667, 0.3472], ["H", 0.8333, 0.5, 0.3472], ["H", 0.0, 0.8333, 0.3472], ["H", 0.0, 0.3333, 0.3472], ["Si", 0.9896, 0.4889, 0.0007], ["Si", 0.1673, 0.8326, 0.9994], ["Si", 0.0005, 0.9978, 0.0008], ["Si", 0.1657, 0.3324, 0.0009], ["Si", 0.3316, 0.6641, 0.9998], ["Si", 0.3351, 0.1689, 0.9988], ["Si", 0.4996, 0.5055, 0.9997], ["Si", 0.6701, 0.8335, 0.9996], ["Si", 0.5004, 0.9995, 0.9979], ["Si", 0.665, 0.339, 0.0008], ["Si", 0.8352, 0.6676, 0.9995], ["Si", 0.8376, 0.1608, 0.001], ["C", 0.1628, 0.6621, 0.0129], ["C", 0.3351, 0.0006, 0.0129], ["C", 0.1674, 0.1658, 0.0134], ["C", 0.3318, 0.4997, 0.0142], ["C", 0.501, 0.833, 0.0124], ["C", 0.4981, 0.3359, 0.0139], ["C", 0.6691, 0.6683, 0.0136], ["C", 0.8337, 0.9963, 0.0149], ["C", 0.669, 0.1679, 0.012], ["C", 0.8316, 0.5013, 0.0146], ["C", 0.0016, 0.8325, 0.0138], ["C", 0.9988, 0.3288, 0.0148], ["Si", 0.1657, 0.6656, 0.0554], ["Si", 0.3338, 0.0002, 0.0552], ["Si", 0.1671, 0.1665, 0.0557], ["Si", 0.333, 0.4999, 0.0559], ["Si", 0.5002, 0.8333, 0.0553], ["Si", 0.4993, 0.3339, 0.0557], ["Si", 0.6673, 0.6671, 0.0557], ["Si", 0.8332, 0.999, 0.0564], ["Si", 0.6669, 0.1668, 0.0553], ["Si", 0.8329, 0.5007, 0.0562], ["Si", 0.0002, 0.8329, 0.0558], ["Si", 0.9997, 0.3324, 0.0563], ["C", 0.1667, 0.5, 0.0698], ["C", 0.3333, 0.8333, 0.0698], ["C", 0.1667, 1.0, 0.0698], ["C", 0.3333, 0.3333, 0.0698], ["C", 0.5, 0.6667, 0.0698], ["C", 0.5, 0.1667, 0.0698], ["C", 0.6667, 0.5, 0.0698], ["C", 0.8333, 0.8333, 0.0698], ["C", 0.6667, 1.0, 0.0698], ["C", 0.8333, 0.3333, 0.0698], ["C", 0.0, 0.6667, 0.0698], ["C", 0.0, 0.1667, 0.0698], ["Si", 0.1667, 0.5, 0.1119], ["Si", 0.3333, 0.8333, 0.1119], ["Si", 0.1667, 1.0, 0.1119], ["Si", 0.3333, 0.3333, 0.1119], ["Si", 0.5, 0.6667, 0.1119], ["Si", 0.5, 0.1667, 0.1119], ["Si", 0.6667, 0.5, 0.1119], ["Si", 0.8333, 0.8333, 0.1119], ["Si", 0.6667, 1.0, 0.1119], ["Si", 0.8333, 0.3333, 0.1119], ["Si", 0.0, 0.6667, 0.1119], ["Si", 0.0, 0.1667, 0.1119], ["C", 0.1667, 0.6667, 0.1259], ["C", 0.3333, 0.0, 0.1259], ["C", 0.1667, 0.1667, 0.1259], ["C", 0.3333, 0.5, 0.1259], ["C", 0.5, 0.8333, 0.1259], ["C", 0.5, 0.3333, 0.1259], ["C", 0.6667, 0.6667, 0.1259], ["C", 0.8333, 0.0, 0.1259], ["C", 0.6667, 0.1667, 0.1259], ["C", 0.8333, 0.5, 0.1259], ["C", 0.0, 0.8333, 0.1259], ["C", 0.0, 0.3333, 0.1259], ["Si", 0.1667, 0.6667, 0.1678], ["Si", 0.3333, 0.0, 0.1678], ["Si", 0.1667, 0.1667, 0.1678], ["Si", 0.3333, 0.5, 0.1678], ["Si", 0.5, 0.8333, 0.1678], ["Si", 0.5, 0.3333, 0.1678], ["Si", 0.6667, 0.6667, 0.1678], ["Si", 0.8333, 0.0, 0.1678], ["Si", 0.6667, 0.1667, 0.1678], ["Si", 0.8333, 0.5, 0.1678], ["Si", 0.0, 0.8333, 0.1678], ["Si", 0.0, 0.3333, 0.1678], ["C", 1.0, 0.5, 0.1817], ["C", 0.1667, 0.8333, 0.1817], ["C", 0.0, 0.0, 0.1817], ["C", 0.1667, 0.3333, 0.1817], ["C", 0.3333, 0.6667, 0.1817], ["C", 0.3333, 0.1667, 0.1817], ["C", 0.5, 0.5, 0.1817], ["C", 0.6667, 0.8333, 0.1817], ["C", 0.5, 1.0, 0.1817], ["C", 0.6667, 0.3333, 0.1817], ["C", 0.8333, 0.6667, 0.1817], ["C", 0.8333, 0.1667, 0.1817], ["Si", 1.0, 0.5, 0.2237], ["Si", 0.1667, 0.8333, 0.2237], ["Si", 0.0, 0.0, 0.2237], ["Si", 0.1667, 0.3333, 0.2237], ["Si", 0.3333, 0.6667, 0.2237], ["Si", 0.3333, 0.1667, 0.2237], ["Si", 0.5, 0.5, 0.2237], ["Si", 0.6667, 0.8333, 0.2237], ["Si", 0.5, 1.0, 0.2237], ["Si", 0.6667, 0.3333, 0.2237], ["Si", 0.8333, 0.6667, 0.2237], ["Si", 0.8333, 0.1667, 0.2237], ["C", 0.1667, 0.6667, 0.2377], ["C", 0.3333, 0.0, 0.2377], ["C", 0.1667, 0.1667, 0.2377], ["C", 0.3333, 0.5, 0.2377], ["C", 0.5, 0.8333, 0.2377], ["C", 0.5, 0.3333, 0.2377], ["C", 0.6667, 0.6667, 0.2377], ["C", 0.8333, 0.0, 0.2377], ["C", 0.6667, 0.1667, 0.2377], ["C", 0.8333, 0.5, 0.2377], ["C", 0.0, 0.8333, 0.2377], ["C", 0.0, 0.3333, 0.2377], ["H", 0.1667, 0.6667, 0.2615], ["H", 0.3333, 0.0, 0.2615], ["H", 0.1667, 0.1667, 0.2615], ["H", 0.3333, 0.5, 0.2615], ["H", 0.5, 0.8333, 0.2615], ["H", 0.5, 0.3333, 0.2615], ["H", 0.6667, 0.6667, 0.2615], ["H", 0.8333, 0.0, 0.2615], ["H", 0.6667, 0.1667, 0.2615], ["H", 0.8333, 0.5, 0.2615], ["H", 0.0, 0.8333, 0.2615], ["H", 0.0, 0.3333, 0.2615], ["O", 0.8299, 0.1531, 0.7082], ["Ge", 0.689, 0.7448, 0.7328], ["Ge", 0.8556, 0.6988, 0.9247], ["Dy", 0.5157, 0.3815, 0.9334], ["Dy", 0.6616, 0.0006, 0.8132], ["Dy", 0.0365, 0.0248, 0.8722], ["O", 0.9906, 0.9908, 0.9645], ["Dy", 0.8344, 0.3115, 0.7443], ["O", 0.1717, 0.831, 0.9631], ["O", 0.863, 0.8556, 0.7505], ["O", 0.0844, 0.3571, 0.8123], ["Dy", 0.3079, 0.3523, 0.6755], ["Ge", 0.8535, 0.9888, 0.9416], ["O", 0.1761, 0.2945, 0.8637], ["O", 0.8649, 0.8634, 0.9129], ["O", 0.8114, 0.1398, 0.6448], ["O", 0.4503, 0.1554, 0.8235], ["O", 0.3016, 0.3364, 0.915], ["O", 0.8299, 0.681, 0.6472], ["O", 0.161, 0.3374, 0.9648], ["Dy", 0.9604, 0.6874, 0.7395], ["O", 0.5011, 0.5247, 0.964], ["O", 0.6973, 0.5721, 0.9066], ["O", 0.3455, 0.435, 0.7271], ["O", 0.4952, 0.3934, 0.8683], ["O", 0.2561, 0.6135, 0.7591], ["O", 0.341, 0.6749, 0.6466], ["O", 0.5851, 0.0289, 0.8584], ["O", 0.9053, 0.5086, 0.769], ["O", 0.3237, 0.1849, 0.6445], ["Dy", 0.3993, 0.8552, 0.743], ["O", 0.4853, 0.0037, 0.7063], ["O", 0.693, 0.3333, 0.6451], ["Dy", 0.4843, 0.756, 0.9275], ["O", 0.8397, 0.6676, 0.9629], ["O", 0.0059, 0.519, 0.6448], ["Dy", 0.5916, 0.2479, 0.8639], ["O", 0.2617, 0.8206, 0.8257], ["O", 0.214, 0.0012, 0.8876], ["O", 0.3298, 0.6644, 0.9631], ["O", 0.6853, 0.8458, 0.962], ["O", 0.1074, 0.4392, 0.9093], ["O", 0.0293, 0.7925, 0.7844], ["Dy", 0.646, 0.9788, 0.681], ["O", 0.6932, 0.9751, 0.9146], ["Ge", 0.2025, 0.466, 0.735], ["Ge", 0.13, 0.3079, 0.9276], ["O", 0.9947, 0.9922, 0.6438], ["O", 0.8739, 0.069, 0.7876], ["Ge", 0.0587, 0.1945, 0.7987], ["O", 0.5999, 0.6619, 0.7678], ["O", 0.477, 0.8488, 0.7886], ["O", 0.4387, 0.5378, 0.8192], ["O", 0.5071, 0.4907, 0.6479], ["O", 0.7301, 0.6194, 0.717], ["O", 0.0831, 0.5738, 0.8482], ["Dy", 0.9224, 0.5697, 0.8159], ["O", 0.3166, 0.7993, 0.9099], ["O", 0.9698, 0.7997, 0.8473], ["Dy", 0.9366, 0.3263, 0.6725], ["O", 0.508, 0.005, 0.9609], ["Ge", 0.3452, 0.4115, 0.8776], ["Dy", 0.321, 0.004, 0.9304], ["O", 0.3446, 0.1765, 0.9624], ["Dy", 0.1636, 0.7836, 0.8705], ["Dy", 0.9754, 0.0804, 0.7297], ["Ge", 0.7351, 0.0717, 0.8807], ["Dy", 0.6506, 0.6438, 0.8603], ["Dy", 0.1778, 0.675, 0.6736], ["O", 0.792, 0.3634, 0.8391], ["O", 0.6696, 0.1815, 0.7796], ["Dy", 0.8674, 0.8521, 0.8027], ["O", 0.9628, 0.4597, 0.9652], ["O", 0.1576, 0.4769, 0.6973], ["Dy", 0.6754, 0.4598, 0.6797], ["O", 0.3766, 0.0657, 0.766], ["O", 0.9994, 0.6865, 0.9097], ["O", 0.7199, 0.5905, 0.8156], ["O", 0.5246, 0.3632, 0.7767], ["O", 0.6796, 0.8354, 0.6447], ["O", 0.6595, 0.3494, 0.9645], ["O", 0.5742, 0.8098, 0.7212], ["Dy", 0.2171, 0.9726, 0.8054], ["O", 0.0713, 0.06, 0.8223], ["O", 0.4965, 0.0057, 0.6463], ["Ge", 0.5225, 0.1992, 0.7883], ["Dy", 0.7043, 0.2051, 0.9399], ["O", 0.181, 0.8507, 0.6466], ["Dy", 0.3033, 0.6476, 0.8081], ["Ge", 0.8425, 0.8475, 0.6594], ["O", 0.9922, 0.135, 0.916], ["Dy", 0.1269, 0.6244, 0.9385], ["O", 0.5249, 0.1928, 0.9122], ["O", 0.8303, 0.8948, 0.6952], ["O", 0.0415, 0.3151, 0.7475], ["Ge", 0.5598, 0.5306, 0.7943], ["O", 0.1365, 0.3251, 0.6456], ["O", 0.1659, 0.1764, 0.7707], ["Dy", 0.3462, 0.2375, 0.7388], ["O", 0.179, 0.7829, 0.7169], ["O", 0.6955, 0.8297, 0.8334], ["O", 0.7919, 0.2499, 0.8937], ["O", 0.1743, 0.1389, 0.7056], ["Dy", 0.9957, 0.3565, 0.8611], ["O", 0.8734, 0.0996, 0.8567], ["O", 0.4429, 0.6039, 0.8851], ["Dy", 0.349, 0.0466, 0.6763], ["O", 0.4716, 0.2839, 0.6974], ["O", 0.8571, 0.4445, 0.7048], ["O", 0.8426, 0.1384, 0.9639]]}, "definitions": "The barrier for holes is the channel's valence edge less the insulator's, and that for electrons is the insulator's conduction edge less the channel's. By our own rule, the glass's valence edge passes over one filled level for every 20 anions, which in oxides usually puts it 0.2 to 0.7 eV under the highest, and with nitrogen can put it further. Its conduction edge passes over up to as many empty levels that are spread over fewer than ten atoms.", "run_times": ["r²SCAN and HSE06 on the channel's crystal in our DFT code (8 atoms): 8 s on 16 vCPUs (Intel Xeon).", "melt, quench and vibrations of the glass with PET-MAD, 6 runs (106 atoms): 1,355 to 1,672 s each on 4 vCPUs (Intel Xeon).", "r²SCAN relaxation of the glass in our DFT code, 6 runs (106 atoms): 428 to 1,085 s each on 16 vCPUs (Intel Xeon).", "levels of the glass in our DFT code, once with HSE06 and twice with dielectric-dependent PBE0, 6 runs (106 atoms): 385 to 547 s each on 16 vCPUs (Intel Xeon).", "melt and quench of the insulator on the channel with PET-MAD, 10 runs (278 atoms): 793 to 1,710 s each on 16 vCPUs (AMD EPYC, Intel Xeon).", "r²SCAN relaxation of the stack in our DFT code, 10 runs (374 atoms): 296 to 803 s each on 16 vCPUs (Intel Xeon)."]}